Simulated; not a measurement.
{"formula": "SrAg4Sb2", "space_group": "R-3m", "property": "vacancy", "of": {"defect": "Sb vacancy", "ends_as": "Ag on Sb's site beside a vacancy of Ag", "charge": 0}, "method": {"name": "r²SCAN supercell, relaxed in a fixed cell", "program": "dft", "known_error": "In 25 pure metals the vacancy's energy was 0.3 eV from the measured one on average and up to 1.1 eV off; no alloy or metallic compound was checked, and of magnetic compounds only two oxides, whose O vacancies were 0.3 and 0.9 eV too high."}, "notes": ["It is in a supercell of 56 atoms that repeats every 9.5 Å.", "The values leave out spin–orbit coupling."], "caution": "Some of these results are doubtful; see the notes after them.", "structure": {"cell": {"a": 4.747, "c": 25.348}, "sites": [["Sr", "3a", 0, 0, 0], ["Ag", "6c", 0, 0, 0.1431], ["Ag", "6c", 0, 0, 0.4359], ["Sb", "6c", 0, 0, 0.2548]], "relaxed_in": "r²SCAN", "starting_structure": "a measured one from the Crystallography Open Database"}, "values": {"formation_energy_with_its_atom_put_in_its_element_eV": 1.46, "the_same_with_no_atom_moved_eV": 2.07, "element_as": "rhombohedral Sb (space group R-3m)", "change_of_net_moment_muB": 0.0}, "ground_state": {"method": "r²SCAN", "program": "dft", "energy_above_hull_meV_per_atom": 14, "magnetic_order": "none"}, "notes_on_the_results": {"notes": ["Relaxing moves the nearest atoms: 7 Ag by up to 2.25 Å inwards. One Ag atom moves into the empty site and leaves its own, so the defect is an antisite beside a vacancy of Ag. The distances that shorten by 0.4 Å or more, to under 3.6 Å, are 3 Ag–Ag from 3.53 to 2.75 Å.", "A learned potential (PET-OMat) gave DFT its first guess, and found no other low minimum by pushing the atoms around this vacancy. From the undistorted crystal, DFT reached the same energy.", "The crystal lies above a mixture that has elemental Sb, so Sb's chemical potential in it may be above the element's, which would raise the energy by as much."]}, "run_times": {"this_property": ["The learned potential PET-OMat, relaxations of a supercell with a vacancy (55 atoms, 1 defect position): 53 s on 16 vCPUs (AMD EPYC).", "r²SCAN relaxation in a fixed cell, 3 runs (16 k-points): from 40 s (56 atoms, 4 steps) to 75 s (55 atoms, 11 steps) on 16 vCPUs (AMD EPYC), summing to 3.0 min.", "r²SCAN single point, 6 runs (55 atoms): from 21 s (16 k-points) to 1.7 min (108 k-points) on 16 vCPUs (AMD EPYC), summing to 5.4 min.", "r²SCAN single point, 2 runs (7 atoms): 7 s (128 k-points) and 22 s (864 k-points) on 4 vCPUs (AMD EPYC).", "Together these used 2.5 vCPU-hours.", "Its runs, timed or not, include those on the perfect crystal, but not any shared ones behind its element's energy."]}}